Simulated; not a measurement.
{"fragment": "Cu(P(CH3)3)", "formula": "CuPC3H9", "covered_by": "Al*, 20 in the cell, or 10.9 a nm²", "face": "θ-CuAl₂(001)", "about": "Part of a network of reactions for the thermal atomic layer deposition of CuAl2 on itself. The slab was cut from the crystal at rev-vdW-DF2's lattice (a = 6.044, c = 4.870 Å), and is 7.1 Å thick, with its lowest 55% of atoms held and Al outermost. In rev-vdW-DF2 it had the lowest surface energy of 29 endings of 9 low-index faces that aren't polar, each in its smallest cell, at chemical potentials midway between those of the film's equilibria with its two neighbouring solids. In rev-vdW-DF2's tests of this slab with Cl, CO and an adatom, a finer k-mesh than the energies' moved an energy of adsorption by up to 0.07 eV (5.8%), a wider cell (where the site was the same) by 0.02 eV (1.8%), and more held layers by 0.10 eV (8.0%), where the percentages are of those energies' mean size. The film is taken to be this form of the crystal, though it may grow in another, or be amorphous.", "method": "Plane-wave PAW DFT in our DFT code. rev-vdW-DF2 made the structures and vibrations, from starts that learned potentials proposed, and r²SCAN+rVV10, optB88-vdW and RPBE are single points on those structures. optB88-vdW is close kin to rev-vdW-DF2, so their agreement shows little. RPBE has no dispersion, so it binds large fragments too weakly, to the slab and to each other. A star marks what is adsorbed. Energies are electronic, with no zero-point energy unless they say so. PET-MAD ran with D3 dispersion. The slab is Al80Cu30, with its lowest 60 atoms held, in a cell of 1.83 nm² by 27.5 Å, with a dipole correction. Its k-mesh is 2×2 shifted for structures and 3×3 for energies, which are extrapolated from a Gaussian smearing of 0.2 eV. Each energy had a search for lower electronic states. rev-vdW-DF2's also tested for a magnet, and the other methods have spin only where it found one. In a bond or a structure the slab's atoms are marked (s) and the layer's (l), and z is from the slab's highest atom under the layer alone. Atoms count as bonded within 1.22 times the sum of their covalent radii plus 0.1 Å, and hollows of different stacking aren't told apart. Wavenumbers are with the slab held still, so by the reduced mass the stretch of a bond to one of its atoms is too low, by up to about half where that atom is much the lighter. The layer is held still too, so the stretch of a heavy atom's bond to one of its light atoms can be several times too low. The layer serves as the surface. Its atoms stay near their places in the lowest arrangement found in which all touch the slab, and none of the slab's moves by over about 1.8 Å. Each energy is taken against that layer alone. Whatever the equation names is added to the whole layer. Whether such a layer would form, or last at a process's temperature, isn't tested here.", "the_layer_alone_in_rev-vdW-DF2": {"copies_by_their_bonds": {"Al to 4 Al and 1 Cu": 9, "Al to 2 Al": 7, "Al to 3 Al": 3, "Al to 1 Al": 1}, "contacts_of_bonding_length_between_copies": {"Al–Al": 31}}, "known_errors": ["Against 9 binding energies of H, O and small molecules on Ru, Rh and Ir, derived from measurements, the mean absolute error was 0.33 eV (29% of the mean size) in rev-vdW-DF2, 0.49 (43%) in r²SCAN+rVV10, 0.33 (29%) in optB88-vdW and 0.29 (25%) in RPBE. In rev-vdW-DF2, all of them were too strong. RPBE's error is mostly that of NH₃ and two alkanes, which it binds too weakly or not at all. In rev-vdW-DF2, 7 differences between them of over 0.2 eV (0.61 on average) were 25% off, and 100% had the right sign. So rev-vdW-DF2 missed our pass mark (0.2 eV and 25%, with differences under 50% off and 85% right in sign). Trends between faces are barely tested. No measured case had a halogen, a precursor or a large ligand, or was on Mo or a compound.", "In all 26 whole reactions that were checked against tabulated enthalpies (of metal halides, carbonyls and RuO₄), all four methods put the way from the gaseous precursor to the film too far uphill, by a mean 1.6 to 1.9 eV a molecule (47% to 57% of the mean size). Their spread doesn't show this error, and how it's shared among the steps is unknown.", "That check is of clean faces. Among spectators only two values were checked, water's binding among O on Ru and CO's barrier to burning among O on Rh (with 0.44 of a layer, against the measured 0.5), and the mean absolute error was 0.18 eV (20% of the mean size) in rev-vdW-DF2, 0.33 (37%) in r²SCAN+rVV10, 0.18 (21%) in optB88-vdW and 0.27 (30%) in RPBE. These are too few for a pass.", "A lower arrangement may exist. A fragment that is no step's reactant has seldom had such a start.", "Of 161 random states and tops on covered faces, a search twice as long from another seed found one lower by over 0.1 eV for 29 (18%), by 1.12 eV at most, and only a higher one for 25. It found one for 1 of the 2 that had none.", "In 14 random cases with no spin in the narrower cells, VASP's r²SCAN+rVV10 gave the saddles' heights over their two ends within 0.008 eV of this program's on average (1.0% of their mean size), and 0.04 eV at worst."], "search": "The learned potential PET-MAD relaxed 112 starts, and then 96 changes to the lowest. Another learned potential relaxed the lowest again, with more starts. DFT relaxed 4 of the proposed structures.", "reaction": "Cu(solid) + 3 CH4(g) + PH3(g) → Cu(P(CH3)3)* + 3 H2(g)", "its_energy_eV": {"covered": {"rev-vdW-DF2": -0.42, "r²SCAN+rVV10": -0.59, "optB88-vdW": -0.41, "RPBE": 0.52, "range": "1.11 eV, 229% of their mean size (0.18 eV without RPBE)", "signs": "differ, but only by RPBE's"}, "clean": {"rev-vdW-DF2": 0.05, "r²SCAN+rVV10": 0.09, "optB88-vdW": 0.03, "RPBE": 0.85}}, "rise_from_the_clean_face_eV": {"rev-vdW-DF2": -0.47, "r²SCAN+rVV10": -0.68, "optB88-vdW": -0.44, "RPBE": -0.33, "range": "0.35 eV, 73% of their mean size (0.24 eV without RPBE)", "signs": "agree"}, "in_rev-vdW-DF2": {"bonded": "Cu to 6 Al", "bonded_on_the_clean_face": "Cu to 4 Al and 1 Cu", "bonds_to_the_slab_Å": {"Cu1–Al(l)": [2.48, 2.51, 2.54, 2.57, 2.61], "Cu1–Al(s)": [2.68]}, "own_bonds_Å": {"Cu1–P6": 2.27, "C2–P6": 1.83, "P6–C7": 1.83, "P6–C11": 1.83}, "bader_charge_e": -1.03, "bader_charges_e": {"Cu1": -1.21, "C2": -0.53, "P6": 1.54, "C7": -0.53, "C11": -0.53}, "work_function_eV": {"the_layer_alone": 4.34, "with_it": 3.67}, "wavenumbers_cm-1": "33 36 53 89 124 138 166 175 187 207 208 214 243 250 324 644 709 712 769 823 824 930 930 934 1265 1266 1287 1393 1401 1402 1409 1410 1421 2932 2934 2937 3016 3018 3019 3020 3026 3026", "structure_Å": "Cu1 0.00 0.00 2.57; C2 2.19 0.63 5.22; H3 2.43 1.61 4.77; H4 2.32 0.69 6.31; H5 2.90 -0.11 4.82; P6 0.48 0.15 4.78; C7 -0.54 1.38 5.68; H8 -1.60 1.11 5.58; H9 -0.27 1.42 6.74; H10 -0.39 2.37 5.22; C11 0.25 -1.38 5.76; H12 0.91 -2.17 5.36; H13 -0.79 -1.73 5.66; H14 0.47 -1.21 6.82; Al(s) -0.09 -0.52 -0.06; Al(l) 1.04 2.27 1.99; Al(l) 2.20 -0.57 1.45; Al(l) -2.47 -0.85 2.63; Al(l) -0.34 -2.41 2.09; Al(l) -1.71 1.47 1.45"}, "notes": ["Some of the clean face's values are from a cell of another width."], "run_times": ["a search for a fragment's layers with the learned potential PET-MAD (140 atoms): 4,751 s on 16 vCPUs (AMD EPYC).", "anneals by molecular dynamics, and relaxations with a learned potential, and not DFT (130 atoms): 130 s on one shared H100.", "relaxations with a learned potential, and not DFT, 2 runs (130 to 144 atoms): 2 to 31 s each on one shared H100.", "rev-vdW-DF2 relaxation of a slab in our DFT code, 8 runs (130 to 144 atoms): 127 to 1,048 s each on 16 vCPUs (AMD EPYC, Intel Xeon).", "rev-vdW-DF2 single point on a slab in our DFT code, with a search for lower electronic states, 4 runs (130 to 144 atoms): 57 to 297 s each on 16 vCPUs (AMD EPYC).", "a search for a fragment's poses with the learned potential PET-MAD (144 atoms): 1,689 s on 16 vCPUs (Intel Xeon).", "r²SCAN+rVV10 single point on a slab in our DFT code, with a search for lower electronic states, 2 runs (130 to 144 atoms): 388 to 550 s each on 16 vCPUs (Intel Xeon).", "optB88-vdW single point on a slab in our DFT code, with a search for lower electronic states, 2 runs (130 to 144 atoms): 98 to 111 s each on 16 vCPUs (AMD EPYC).", "RPBE single point on a slab in our DFT code, with a search for lower electronic states, 2 runs (130 to 144 atoms): 57 to 278 s each on 16 vCPUs (AMD EPYC, Intel Xeon).", "rev-vdW-DF2 force constants of an adsorbate by finite differences in our DFT code, 3 runs (144 atoms): 1,505 to 2,148 s each on 16 vCPUs (Intel Xeon)."]}